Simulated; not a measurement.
{"formula": "TeO2", "space_group": "P4_12_12", "property": "the electronic and static permittivities, Born charges and optical vibrations at Γ", "method": {"name": "the dielectric response, starting from the crystal as relaxed in r²SCAN+rVV10", "program": "our DFT code", "run_in": "r²SCAN+rVV10", "as_run": ["Our DFT code calculated the response to a field by perturbation theory in r²SCAN, and the vibrations at Γ from displacements in r²SCAN+rVV10, for the relaxed crystal."], "by_quantity": ["birefringence: r²SCAN, of the electrons alone, at long wavelengths; in size", "electronic permittivity: r²SCAN", "refractive index: r²SCAN, of the electrons alone, at long wavelengths"], "in_general": "Perturbation theory gives the electronic permittivity and, except in most magnets, the Born charges. Where it can't take the ground state's functional, another stands in. Harmonic vibrations give the ions' part. Against measurements, r²SCAN's electronic permittivity was typically 5% off (HSE06's 2%), at worst 31% high or 66% low, and the top frequency 3%. Across 120 crystals, r²SCAN's static permittivity was typically 4% off below 20, and 21% above. Our DFT code gives the electrons' response and force constants. A repeat uses VASP. Our own scripts take slopes where runs give only forces or Berry phases, impose symmetry and sum rules, find the modes, and apply Gonze and Lee's formulas."}, "notes": ["Our DFT code calculated the response to a field by perturbation theory in r²SCAN, and the vibrations at Γ from displacements in r²SCAN+rVV10, for the relaxed crystal."], "values": {"electronic_permittivity": "5.18 (in r²SCAN)", "static_permittivity": 21.9, "refractive_index": "2.275 (in r²SCAN)", "birefringence": "0.149 (in r²SCAN)", "lowest_optical_vibration_at_Γ_in_cm⁻¹": 58, "highest_vibration_at_Γ_without_the_longitudinal_shift_in_cm⁻¹": 776, "highest_vibration_at_Γ_with_the_longitudinal_shift_in_cm⁻¹": 800}, "structure": {"cell": {"a": 4.787, "c": 7.63}, "sites": [["Te", "4a", 0.0238, 0.0238, 0], ["O", "8b", 0.137, 0.259, 0.1858]], "relaxed_in": "r²SCAN+rVV10", "starting_structure": "a measured one from the Crystallography Open Database"}, "notes_on_the_results": {"notes": ["Electronic permittivity ε∞, with the ions held: 4.95 in the plane of a and b and 5.64 along c, with a mean of 5.18. Well below the gap and above the vibrations, the mean gives a refractive index of 2.275, and the birefringence is 0.149, with the higher index for a field along c.", "Born charges in e, as means over directions: Te +4.95 (principal values +3.16, +4.95 and +6.74), O −2.48 (principal values −4.46, −1.81 and −1.16).", "Static permittivity, with the ions free and the cell held: 20.8 in the plane of a and b and 24.1 along c, with a mean of 21.9. Of the 16.7 that the ions add to the mean, 4.48 comes from the vibration at 176 cm⁻¹ (kinetic energy 63% Te and 37% O), 3.30 from that at 84 cm⁻¹ (77% Te and 23% O) and 2.71 from that at 298 cm⁻¹ (84% O and 16% Te). The polar vibrations' mean frequency, weighted by what each adds and taken over inverse squares, is 148 cm⁻¹.", "Optical vibrations at Γ, without the longitudinal shift, run from 58 to 776 cm⁻¹, and number 33. The lowest one's kinetic energy is 51% O and 49% Te, and the highest one's 95% O. With the field that a long polar wave brings, the highest frequency in any direction is 800 cm⁻¹."]}, "run_times": {"this_calculation": ["Our DFT code, r²SCAN+rVV10 finite-difference Γ-point phonons with their ground state (12 atoms, 75 k-points): 82 s on 16 vCPUs (AMD EPYC).", "Our DFT code, r²SCAN DFPT permittivity and Born charges with their ground state (12 atoms, 75 k-points, 144-point k-mesh for the field's response in a reduced basis): 1.7 min on 16 vCPUs (AMD EPYC).", "Together these used 49 vCPU-minutes."]}}